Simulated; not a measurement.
{"formula": "Cr3Fe", "space_group": "Cmmm", "property": "electric field gradients and quadrupole couplings", "method": {"name": "r²SCAN", "program": "dft", "known_error": "In our tests on 74 crystals, none a known magnet or with a U, 83 quadrupole couplings lay typically 10% from the measured ones, but small ones can be far off, and in four salts with nearly degenerate d orbitals Fe's Mössbauer splittings were mostly 1.6 to 3 times too large."}, "notes": ["The gradients are for atoms at rest. Vzz is the tensor's principal value of largest size. A coupling is the size of eQVzz/h, for the isotope's tabulated quadrupole moment Q (Stone, IAEA, INDC(NDS)-0833, 2021). A site's number counts its element's sites in the structure's order.", "The gradients are those of the magnetic state, whose order, uneven filling of the orbitals or slight distortion can give a site a gradient or an asymmetry that the structure's symmetry forbids. Where it makes a site's atoms differ, the largest is given. An NQR line leaves out the hyperfine field of that order, which would split it.", "The remaining notes are on the crystal's structure and ground state.", "r²SCAN puts the magnetic metals Cr, Fe and Co too low in energy beside many of their compounds, so one that has been made can seem unstable, most of all where that element is among its competing phases.", "r²SCAN can give a metal moments that are too large, or that the real one lacks, and can choose the wrong order.", "r²SCAN's large moments on Cr made several metals' volumes over 5% too large in our tests."], "caution": "Some of these results are doubtful; see the notes after them.", "structure": {"cell": {"a": 2.929, "b": 4.229, "c": 8.348}, "sites": [["Cr", "2a", 0, 0, 0], ["Cr", "4l", 0, 0.5, 0.2523], ["Fe", "2d", 0, 0, 0.5]], "relaxed_in": "r²SCAN", "starting_structure": "a calculated one from the Alexandria database"}, "values": {"sites": {"Cr1": {"Vzz_1e21_V_per_m2": -0.53, "asymmetry": 0.45, "Vzz_axis": "along a", "isotope": "53Cr", "quadrupole_coupling_size_MHz": 1.93, "highest_NQR_line_MHz": 0.999}, "Cr2": {"Vzz_1e21_V_per_m2": -0.79, "asymmetry": 0.6, "Vzz_axis": "along b", "isotope": "53Cr", "quadrupole_coupling_size_MHz": 2.87, "highest_NQR_line_MHz": 1.52}, "Fe": {"Vzz_1e21_V_per_m2": -3.85, "asymmetry": 0.2}}}, "ground_state": {"method": "r²SCAN", "program": "dft", "energy_above_hull_meV_per_atom": 175, "magnetic_order": "antiferromagnetic"}, "notes_on_the_results": {"notes": ["By Löwdin's projections, Cr1's d orbitals hold 5.08 electrons, and dxy + dx²−y² − (dxz + dyz)/2 − dz² is 0.00, with z along the axis of Vzz; Cr2's d orbitals hold 5.09 electrons, and dxy + dx²−y² − (dxz + dyz)/2 − dz² is −0.07, with z along the axis of Vzz. These counts move charge from anions to cations, so they compare only between sites with like neighbours, and to about 0.03 electron. A positive imbalance makes Vzz more positive, but uneven p orbitals, which aren't counted, often outweigh it.", "At Fe, a coarser mesh of k-points may change the gradient by up to a quarter, or by 0.04 × 10²¹ V/m² where it is small."]}, "run_times": {"this_property": ["r²SCAN single point with electric field gradients, 2 runs (8 atoms, spin-polarised): 34 s (1,760 k-points) and 58 s (3,640 k-points) on 16 vCPUs (AMD EPYC).", "r²SCAN single point (8 atoms, 840 k-points, spin-polarised): 22 s on 16 vCPUs (AMD EPYC).", "Together these used 30 vCPU-minutes."]}}